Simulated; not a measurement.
{"formula": "Sm2Be2GeO7", "space_group": "P-42_1m", "property": "phonon spectrum", "method": {"name": "harmonic phonons by finite displacements in r²SCAN", "program": "Our DFT code for the forces and phonopy 4.13 for the interpolation, with our own scripts for the force constants and sums", "known_error": "In our tests of r²SCAN on insulators without moments, the highest optical frequency at Γ, without any longitudinal shift, was typically 1.3% from the measured one (91 crystals) and the entropy at 298 K 1.2% (62), with nine in ten within about 6 and 4%, but one soft polar mode was 30% too low."}, "notes": ["The force constants are from frozen waves at 6 distinct wavevectors, on a superlattice that is at least 9 Å across.", "The LO–TO splitting is from Born charges and ε∞ found by perturbation theory in our DFT code with r²SCAN.", "The optical frequencies at Γ are without the shift of the longitudinal modes.", "On a superlattice under 10 Å across the displacements may be off by 5% or more, since it has few of the long waves on which they rest.", "The sums over the modes are given whether or not the crystal survives to each temperature, and leave out anharmonicity and thermal expansion.", "The sums also lack the part of the 4f electrons that are held in the core.", "An instability between the calculated wavevectors could be missed, as could a weak one to a uniform strain.", "The Debye temperature is that of a Debye spectrum with the same mean frequency, and can lie far from the usual one, which rests on the sound waves.", "The dispersion's lines are in the reciprocal axes of the conventional cell, and run from Γ up to the wave that doubles the primitive cell. A point with * is interpolated, which is least sure for the lowest branches, and can make a real mode imaginary. At ζ = 0 the longitudinal modes have their shift for that direction. On a superlattice under 10 Å across, a low mode with * can be off by half or more, as one was in our test of HfVGe.", "Our tests of these vibrations against measurement had no crystal with a partly filled 4f shell in the core.", "The remaining notes are on the crystal's structure and ground state.", "Sm is calculated as trivalent, with its 4f electrons held in the core, so their moment and levels are left out. Its PAW file is pslibrary's, regenerated with an added f projector that was set by agreement with VASP.", "Sm's empty 4f level may really lie below the conduction band, and narrow the gap.", "The gap in r²SCAN is usually too narrow, unless a real 4f level lies inside it."], "structure": {"cell": {"a": 7.504, "c": 4.849}, "sites": [["Sm", "4e", 0.1589, 0.6589, 0.4955], ["Be", "4e", 0.3659, 0.8659, 0.0434], ["Ge", "2a", 0, 0, 0], ["O", "2c", 0, 0.5, 0.8239], ["O", "4e", 0.358, 0.858, 0.7183], ["O", "8f", 0.0789, 0.1724, 0.7911]], "relaxed_in": "r²SCAN", "starting_structure": "a measured one from the Crystallography Open Database"}, "values": {"has_imaginary_modes": false, "highest_frequency_cm-1": 1020, "optical_frequencies_at_gamma_cm-1": [95, 95, 98, 114, 130, 136, 136, 156, 175, 175, 182, 194, 202, 202, 217, 250, 256, 256, 261, 280, 280, 288, 295, 295, 297, 308, 315, 321, 321, 340, 350, 353, 353, 385, 391, 391, 439, 448, 461, 463, 463, 471, 487, 507, 507, 560, 560, 579, 609, 620, 623, 642, 642, 736, 754, 754, 757, 759, 759, 766, 805, 825, 825, 832, 835, 896, 906, 967, 967], "highest_longitudinal_frequency_at_gamma_cm-1": 1014, "frequencies_at_zone_boundary_cm-1": {"X": [71, 71, 80, 80, 107, 107, 114, 114, 130, 130, 174, 174, 185, 185, 194, 194, 202, 202, 232, 232, 272, 272, 282, 282, 287, 287, 298, 298, 306, 306, 341, 341, 362, 362, 374, 374, 383, 383, 416, 416, 433, 433, 470, 470, 479, 479, 513, 513, 581, 581, 596, 596, 625, 625, 654, 654, 750, 750, 757, 757, 760, 760, 817, 817, 820, 820, 836, 836, 901, 901, 977, 977], "Z": [84, 84, 103, 105, 106, 116, 116, 138, 138, 152, 152, 153, 169, 181, 190, 190, 190, 205, 225, 225, 226, 228, 260, 260, 290, 290, 299, 303, 321, 322, 322, 337, 361, 362, 368, 368, 376, 392, 428, 428, 433, 462, 462, 489, 490, 490, 500, 514, 560, 560, 595, 595, 609, 625, 625, 628, 742, 742, 749, 755, 758, 758, 767, 805, 822, 826, 866, 866, 924, 953, 953, 1020], "M": [89, 89, 97, 97, 100, 100, 102, 102, 151, 151, 174, 174, 178, 178, 181, 181, 214, 214, 220, 220, 252, 252, 272, 272, 291, 291, 303, 303, 322, 322, 339, 339, 361, 361, 374, 374, 386, 386, 422, 422, 429, 429, 470, 470, 486, 486, 499, 499, 581, 581, 601, 601, 622, 622, 656, 656, 751, 751, 755, 755, 756, 756, 811, 811, 832, 832, 836, 836, 905, 905, 971, 971], "R": [95, 95, 107, 107, 110, 110, 125, 125, 133, 133, 167, 167, 175, 175, 187, 187, 201, 201, 225, 225, 241, 241, 266, 266, 280, 280, 291, 291, 319, 319, 337, 337, 343, 343, 368, 368, 412, 412, 419, 419, 438, 438, 471, 471, 499, 499, 502, 502, 562, 562, 599, 599, 613, 613, 632, 632, 740, 740, 752, 752, 756, 756, 799, 799, 824, 824, 861, 861, 952, 952, 968, 968], "A": [97, 97, 110, 110, 116, 116, 118, 118, 120, 120, 170, 170, 172, 172, 196, 196, 217, 217, 232, 232, 234, 234, 255, 255, 284, 284, 302, 302, 310, 310, 333, 333, 337, 337, 376, 376, 390, 390, 429, 429, 440, 440, 482, 482, 490, 490, 494, 494, 574, 574, 599, 599, 613, 613, 629, 629, 739, 739, 754, 754, 754, 754, 805, 805, 824, 824, 864, 864, 953, 953, 958, 958]}, "dispersion_cm-1": {"(ζ, 0, 0)": {"ζ = 0": [0, 0, 0, 95, 97, 98, 114, 130, 136, 138, 156, 175, 182, 186, 194, 202, 204, 217, 250, 256, 261, 280, 280, 280, 288, 295, 297, 308, 314, 315, 321, 322, 340, 350, 353, 383, 385, 391, 406, 439, 448, 461, 463, 467, 471, 487, 507, 509, 560, 579, 601, 609, 620, 623, 642, 671, 736, 754, 757, 758, 759, 766, 805, 812, 825, 832, 833, 835, 896, 906, 967, 988], "ζ = 1/4*": [39, 43, 72, 93, 98, 100, 110, 120, 127, 143, 165, 176, 181, 191, 192, 197, 202, 211, 238, 249, 267, 268, 283, 285, 287, 295, 298, 301, 306, 312, 320, 340, 347, 361, 368, 378, 386, 392, 397, 433, 438, 445, 468, 469, 477, 489, 503, 514, 566, 585, 595, 606, 622, 623, 645, 666, 741, 754, 757, 758, 758, 764, 809, 813, 823, 828, 834, 836, 898, 904, 970, 985], "ζ = 1/2": [71, 71, 80, 80, 107, 107, 114, 114, 130, 130, 174, 174, 185, 185, 194, 194, 202, 202, 232, 232, 272, 272, 282, 282, 287, 287, 298, 298, 306, 306, 341, 341, 362, 362, 374, 374, 383, 383, 416, 416, 433, 433, 470, 470, 479, 479, 513, 513, 581, 581, 596, 596, 625, 625, 654, 654, 750, 750, 757, 757, 760, 760, 817, 817, 820, 820, 836, 836, 901, 901, 977, 977]}, "(ζ, ζ, 0)": {"ζ = 0": [0, 0, 0, 95, 97, 98, 114, 130, 136, 138, 156, 175, 182, 186, 194, 202, 204, 217, 250, 256, 261, 280, 280, 280, 288, 295, 297, 308, 314, 315, 321, 322, 340, 350, 353, 383, 385, 391, 406, 439, 448, 461, 463, 467, 471, 487, 507, 509, 560, 579, 601, 609, 620, 623, 642, 671, 736, 754, 757, 758, 759, 766, 805, 812, 825, 832, 833, 835, 896, 906, 967, 988], "ζ = 1/4*": [54, 55, 95, 97, 100, 104, 105, 114, 123, 147, 169, 171, 183, 184, 187, 194, 207, 215, 230, 243, 257, 262, 279, 281, 286, 290, 291, 297, 322, 324, 330, 345, 350, 356, 369, 374, 387, 388, 411, 430, 438, 441, 460, 469, 481, 488, 500, 511, 571, 590, 591, 607, 622, 623, 647, 663, 744, 754, 757, 757, 758, 759, 806, 818, 821, 831, 835, 837, 900, 906, 969, 981], "ζ = 1/2": [89, 89, 97, 97, 100, 100, 102, 102, 151, 151, 174, 174, 178, 178, 181, 181, 214, 214, 220, 220, 252, 252, 272, 272, 291, 291, 303, 303, 322, 322, 339, 339, 361, 361, 374, 374, 386, 386, 422, 422, 429, 429, 470, 470, 486, 486, 499, 499, 581, 581, 601, 601, 622, 622, 656, 656, 751, 751, 755, 755, 756, 756, 811, 811, 832, 832, 836, 836, 905, 905, 971, 971]}, "(0, 0, ζ)": {"ζ = 0": [0, 0, 0, 95, 95, 98, 114, 130, 136, 136, 156, 175, 175, 182, 202, 202, 207, 226, 250, 256, 256, 261, 280, 280, 288, 295, 295, 297, 315, 321, 321, 340, 350, 353, 353, 364, 391, 391, 409, 439, 448, 461, 463, 463, 471, 490, 507, 507, 560, 560, 579, 609, 622, 623, 642, 642, 736, 754, 754, 757, 759, 759, 785, 821, 825, 825, 832, 835, 896, 967, 967, 1014], "ζ = 1/4*": [58, 58, 99, 105, 105, 108, 112, 118, 137, 137, 161, 166, 166, 187, 194, 196, 196, 213, 234, 244, 244, 246, 265, 265, 291, 291, 301, 302, 307, 321, 321, 340, 356, 363, 363, 369, 391, 410, 411, 411, 436, 462, 462, 479, 481, 499, 499, 511, 560, 560, 584, 605, 615, 626, 634, 634, 742, 747, 747, 756, 758, 758, 775, 813, 827, 830, 847, 847, 912, 961, 961, 1017], "ζ = 1/2": [84, 84, 103, 105, 106, 116, 116, 138, 138, 152, 152, 153, 169, 181, 190, 190, 190, 205, 225, 225, 226, 228, 260, 260, 290, 290, 299, 303, 321, 322, 322, 337, 361, 362, 368, 368, 376, 392, 428, 428, 433, 462, 462, 489, 490, 490, 500, 514, 560, 560, 595, 595, 609, 625, 625, 628, 742, 742, 749, 755, 758, 758, 767, 805, 822, 826, 866, 866, 924, 953, 953, 1020]}}, "density_of_states": {"bin_width_cm-1": 100, "percent_of_modes": [5, 18, 16, 14, 13, 6, 7, 9, 8, 5, 0]}, "mean_frequency_cm-1": 438, "mean_frequency_by_element_cm-1": {"Sm": 141, "Be": 676, "Ge": 312, "O": 473}, "debye_temperature_of_the_mean_frequency_K": 840, "widest_gap_cm-1": 65, "branch_groups": [{"branches": 48, "range_cm-1": [0, 515], "kinetic_energy_percent": {"O": 60, "Sm": 25, "Ge": 10}}, {"branches": 8, "range_cm-1": [560, 671], "kinetic_energy_percent": {"O": 51, "Be": 46}}, {"branches": 12, "range_cm-1": [736, 866], "kinetic_energy_percent": {"O": 65, "Be": 28}}, {"branches": 4, "range_cm-1": [896, 1020], "kinetic_energy_percent": {"Be": 62, "O": 36}}], "zero_point_energy_meV_per_atom": 81.5, "vibrational_free_energy_meV_per_atom": {"50 K": 81, "100 K": 80, "200 K": 73, "298 K": 59, "600 K": -16, "1000 K": -168}, "vibrational_entropy_J_per_K_mol_atoms": {"50 K": 0.9, "100 K": 3.7, "200 K": 10.3, "298 K": 16.4, "600 K": 30.4, "1000 K": 42.2}, "isochoric_heat_capacity_J_per_K_mol_atoms": {"50 K": 2.2, "100 K": 6.4, "200 K": 13.0, "298 K": 17.2, "600 K": 22.3, "1000 K": 23.9}, "isochoric_specific_heat_at_298_K_J_per_g_K": 0.409, "mean_on_site_force_constant_N_per_m": {"Sm": 226, "Be": 267, "Ge": 623, "O": 256}, "rms_displacement_along_one_axis_at_298_K_Å": {"Sm": 0.063, "Be": 0.071, "Ge": 0.056, "O": 0.074}, "rms_displacement_along_one_axis_at_0_K_Å": {"Sm": 0.031, "Be": 0.058, "Ge": 0.033, "O": 0.054}, "rms_displacement_by_axis_at_298_K_Å": {"Sm": {"c": 0.066, "perpendicular to c": 0.061}, "Be": {"c": 0.068, "perpendicular to c": 0.073}, "Ge": {"c": 0.058, "perpendicular to c": 0.055}, "O": {"c": 0.071, "perpendicular to c": 0.075}}}, "ground_state": {"method": "r²SCAN", "program": "our DFT code", "energy_above_hull_meV_per_atom": 0, "magnetic_order_without_4f_moments": "none"}, "notes_on_the_results": {"notes": ["The zone's boundary is listed only where a wave doubles the cell. The softest mode there has 70% of its kinetic energy on Sm, 17% on O and 11% on Ge, and moves the atoms mostly along c. Sm moves furthest."]}, "run_times": {"this_property": ["Our DFT code, r²SCAN single point (24 atoms, 64 k-points): 27 s on 4 vCPUs (AMD EPYC).", "Our DFT code, r²SCAN single point, 91 runs: from 12 s (24 atoms, 64 k-points) to 37 s (48 atoms, 32 k-points) on 16 vCPUs, summing to 36 min.", "Our DFT code, r²SCAN DFPT permittivity and Born charges with their ground state (24 atoms, 45 k-points, 96-point k-mesh for the field's response in a reduced basis): 2.0 min on 16 vCPUs (Intel Xeon).", "phonopy, phonon spectrum and thermal properties from given force constants (24 atoms): 6 s on 4 vCPUs (Intel Xeon).", "phonopy, phonon density of states from given force constants (24 atoms): 2 s on 4 vCPUs (Intel Xeon).", "phonopy, phonon dispersion from given force constants (24 atoms): 2 s on 4 vCPUs (Intel Xeon).", "Together these used 10 vCPU-hours."]}}